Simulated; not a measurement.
{"formula": "Zr6WGa2", "space_group": "P-62m", "property": "plasma frequency and Fermi velocity", "method": {"name": "r²SCAN", "program": "The DFT code and BoltzTraP2 26.3.1", "known_error": "In our tests on 28 metals, its plasma frequencies missed the measured ones by 13% in the median and were mostly too high, most of all in the magnets Fe and FeSn, at 1.7 and 2.6 times the measured."}, "notes": ["BoltzTraP2 interpolated the bands from 108 irreducible k-points. The sums over the Fermi surface are at 300 K, without spin–orbit coupling. The plasma frequency is Drude's, unscreened. All electrons are taken to have one mean free path λ, which isn't calculated. Correlations that make electrons heavier are left out."], "values": {"plasma_frequency_eV": 2.85, "rms_fermi_velocity_1e5_m_per_s": 3.33, "resistivity_times_mean_free_path_1e-16_ohm_m2": 20.6, "lowest_plasma_frequency_eV": 2.34, "highest_plasma_frequency_eV": 3.67, "resistivity_times_mean_free_path_along_best_axis_1e-16_ohm_m2": 12.3, "resistivity_times_mean_free_path_along_worst_axis_1e-16_ohm_m2": 31.2}, "structure": {"cell": {"a": 7.546, "c": 3.812}, "sites": [["Zr", "3f", 0.403, 0, 0], ["Zr", "3g", 0.7426, 0, 0.5], ["W", "1a", 0, 0, 0], ["Ga", "2d", "1/3", "2/3", 0.5]], "relaxed_in": "r²SCAN", "starting_structure": "a calculated one from the Open Quantum Materials Database"}, "ground_state": {"method": "r²SCAN", "program": "dft", "energy_above_hull_meV_per_atom": 117, "magnetic_order": "none"}, "notes_on_the_results": {"notes": ["The plasma frequency is 2.34 eV in the ab plane and 3.67 along c, with a root mean square of 2.85. On their own k-mesh, these sums have 0.59 states per eV and atom at the Fermi level.", "The resistivity times λ is 31.2 × 10⁻¹⁶ Ω m² in the ab plane and 12.3 along c, with a harmonic mean of 20.6."]}, "run_times": {"this_property": ["r²SCAN single point with band energies, 2 runs (9 atoms, 270 k-points): 37 s (bands at 49 k-points) and 53 s (bands at 108 k-points) on 4 vCPUs (Intel Xeon).", "r²SCAN single point with band energies (9 atoms, 270 k-points, bands at 320 k-points): 19 s on 16 vCPUs (Intel Xeon).", "BoltzTraP2, band interpolation and Boltzmann transport, 2 runs (9 atoms): 4 s (9 bands, 49 irreducible k-points) and 5 s (8 bands, 108 irreducible k-points) on 4 vCPUs (AMD EPYC).", "Together these used 12 vCPU-minutes."]}}